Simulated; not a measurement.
{"series": "Ions by the loss of F from NbOₙF, in the gas", "what_changes": "the number of O ligands, n", "about": "These values are gathered from the members' own records, and the series may have further members that aren't given here. A pair of members is compared in the methods that have both. The methods disagree on it if two put it in opposite orders, each by more than any stated margin, and it's otherwise too close to tell if one is within that margin. Signs are counted likewise. A percentage is null where the mean size is within the margin. Agreement between methods doesn't show that they're right.", "quantities": [{"quantity": "the threshold at 0 K of dissociative attachment, with the electron on what is lost, in eV", "methods_and_checks": ["A threshold is the least energy that an electron has to bring for the parts at rest, with no barrier or resonance calculated, and a negative one means that the step gives out energy. Single points in PySCF, in a triple-zeta basis with diffuse functions (quadruple zeta for CCSD(T)), on ωB97X-D3(BJ) structures, with a shared spin–orbit shift and, unless the value is vertical, zero-point energy. A member may never have been made. Each ion has the lowest form that any start reached. Other isomers weren't searched for, and may lie lower. Thresholds of attachment aren't checked against measurements."], "members": [{"member": "e⁻ + NbF → Nb + F⁻", "ωB97M-V": 2.54, "PBE0-D3(BJ)": 2.47, "r²SCAN-D4": 2.55, "B2GP-PLYP-D3(BJ)": 2.54, "CCSD(T)": 2.56}, {"member": "e⁻ + NbOF → NbO + F⁻", "ωB97M-V": 2.52, "PBE0-D3(BJ)": 2.41, "r²SCAN-D4": 2.56, "B2GP-PLYP-D3(BJ)": 2.44, "CCSD(T)": 2.43}, {"member": "e⁻ + NbO2F → NbO2 + F⁻", "ωB97M-V": 2.83, "PBE0-D3(BJ)": 2.72, "r²SCAN-D4": 2.79, "B2GP-PLYP-D3(BJ)": 2.65, "CCSD(T)": 2.7}], "agreement": {"margin": 0.05, "all methods": {"on_each_member's_sign": {"agree": 3, "disagree": 0}, "on_each_pair's_order": {"agree": 2, "disagree": 0, "too_close_to_tell": 1}}, "PBE0-D3(BJ) against ωB97M-V": {"on_each_member's_sign": {"agree": 3, "disagree": 0}, "on_each_pair's_order": {"agree": 2, "disagree": 0, "too_close_to_tell": 1}, "mean_difference": -0.0967, "mean_absolute_difference_as_percent_of_the_mean_size": 3.7, "mean_absolute_difference_in_changes_between_members_as_percent_of_their_mean_size": 12.9}, "r²SCAN-D4 against ωB97M-V": {"on_each_member's_sign": {"agree": 3, "disagree": 0}, "on_each_pair's_order": {"agree": 2, "disagree": 0, "too_close_to_tell": 1}, "mean_difference": 0.00333, "mean_absolute_difference_as_percent_of_the_mean_size": 1.1, "mean_absolute_difference_in_changes_between_members_as_percent_of_their_mean_size": 25.8}, "B2GP-PLYP-D3(BJ) against ωB97M-V": {"on_each_member's_sign": {"agree": 3, "disagree": 0}, "on_each_pair's_order": {"agree": 2, "disagree": 0, "too_close_to_tell": 1}, "mean_difference": -0.0867, "mean_absolute_difference_as_percent_of_the_mean_size": 3.3, "mean_absolute_difference_in_changes_between_members_as_percent_of_their_mean_size": 58.1}, "CCSD(T) against ωB97M-V": {"on_each_member's_sign": {"agree": 3, "disagree": 0}, "on_each_pair's_order": {"agree": 2, "disagree": 0, "too_close_to_tell": 1}, "mean_difference": -0.0667, "mean_absolute_difference_as_percent_of_the_mean_size": 3.0, "mean_absolute_difference_in_changes_between_members_as_percent_of_their_mean_size": 48.4}}}, {"quantity": "the threshold at 0 K of dissociative ionisation, in eV", "methods_and_checks": ["A threshold is the least energy that an electron has to bring for the parts at rest, with no barrier or resonance calculated, and a negative one means that the step gives out energy. Single points in PySCF, in a triple-zeta basis with diffuse functions (quadruple zeta for CCSD(T)), on ωB97X-D3(BJ) structures, with a shared spin–orbit shift and, unless the value is vertical, zero-point energy. A member may never have been made. Each ion has the lowest form that any start reached. Other isomers weren't searched for, and may lie lower. The check that follows covers only the members that are marked as within it. On 16 measured thresholds of dissociative ionisation (of halomethanes, three hydrides and three carbonyls), ωB97M-V is off by a mean of 0.25 eV (2.1%), which passes the limit of 3% that was set beforehand, as do its trends."], "members": [{"member": "e⁻ + NbF → Nb⁺ + F + 2 e⁻", "note": "One determinant may give only part of the spin–orbit lowering of the free Nb⁺, so thresholds that produce it may be too high.", "ωB97M-V": 12.46, "PBE0-D3(BJ)": 12.57, "r²SCAN-D4": 12.91, "B2GP-PLYP-D3(BJ)": 12.55, "CCSD(T)": 12.66}, {"member": "e⁻ + NbOF → NbO⁺ + F + 2 e⁻", "ωB97M-V": 12.83, "PBE0-D3(BJ)": 12.89, "r²SCAN-D4": 13.32, "B2GP-PLYP-D3(BJ)": 12.9, "CCSD(T)": 12.96}, {"member": "e⁻ + NbO2F → NbO2⁺ + F + 2 e⁻", "ωB97M-V": 13.91, "PBE0-D3(BJ)": 13.84, "r²SCAN-D4": 13.97, "B2GP-PLYP-D3(BJ)": 13.74, "CCSD(T)": 13.83}], "agreement": {"margin": 0.05, "all methods": {"on_each_member's_sign": {"agree": 3, "disagree": 0}, "on_each_pair's_order": {"agree": 3, "disagree": 0}}, "PBE0-D3(BJ) against ωB97M-V": {"on_each_member's_sign": {"agree": 3, "disagree": 0}, "on_each_pair's_order": {"agree": 3, "disagree": 0}, "mean_difference": 0.0333, "mean_absolute_difference_as_percent_of_the_mean_size": 0.6, "mean_absolute_difference_in_changes_between_members_as_percent_of_their_mean_size": 12.4}, "r²SCAN-D4 against ωB97M-V": {"on_each_member's_sign": {"agree": 3, "disagree": 0}, "on_each_pair's_order": {"agree": 3, "disagree": 0}, "mean_difference": 0.333, "mean_absolute_difference_as_percent_of_the_mean_size": 2.6, "mean_absolute_difference_in_changes_between_members_as_percent_of_their_mean_size": 29.7}, "B2GP-PLYP-D3(BJ) against ωB97M-V": {"on_each_member's_sign": {"agree": 3, "disagree": 0}, "on_each_pair's_order": {"agree": 3, "disagree": 0}, "mean_difference": -0.00333, "mean_absolute_difference_as_percent_of_the_mean_size": 0.8, "mean_absolute_difference_in_changes_between_members_as_percent_of_their_mean_size": 17.9}, "CCSD(T) against ωB97M-V": {"on_each_member's_sign": {"agree": 3, "disagree": 0}, "on_each_pair's_order": {"agree": 3, "disagree": 0}, "mean_difference": 0.0833, "mean_absolute_difference_as_percent_of_the_mean_size": 1.0, "mean_absolute_difference_in_changes_between_members_as_percent_of_their_mean_size": 19.3}}}, {"quantity": "the threshold at 0 K of dissociative attachment, with the electron on what remains, in eV", "methods_and_checks": ["A threshold is the least energy that an electron has to bring for the parts at rest, with no barrier or resonance calculated, and a negative one means that the step gives out energy. Single points in PySCF, in a triple-zeta basis with diffuse functions (quadruple zeta for CCSD(T)), on ωB97X-D3(BJ) structures, with a shared spin–orbit shift and, unless the value is vertical, zero-point energy. A member may never have been made. Each ion has the lowest form that any start reached. Other isomers weren't searched for, and may lie lower. Thresholds of attachment aren't checked against measurements."], "members": [{"member": "e⁻ + NbF → Nb⁻ + F", "note": "One determinant may give only part of the spin–orbit lowering of the free Nb⁻, so thresholds that produce it may be too high.", "ωB97M-V": 5.18, "PBE0-D3(BJ)": 5.2, "r²SCAN-D4": 5.37, "B2GP-PLYP-D3(BJ)": 5.21, "CCSD(T)": 5.05}, {"member": "e⁻ + NbOF → NbO⁻ + F", "note": "In the reference determinant of B2GP-PLYP-D3(BJ), NbO⁻ is a mixture of spins (⟨S²⟩ is 2.24, against 2.00 for a pure triplet), which makes B2GP-PLYP-D3(BJ) less sure.", "ωB97M-V": 4.7, "PBE0-D3(BJ)": 4.7, "r²SCAN-D4": 4.98, "B2GP-PLYP-D3(BJ)": 4.77, "CCSD(T)": 4.51}, {"member": "e⁻ + NbO2F → NbO2⁻ + F", "note": "In ωB97M-V, NbO2⁻ is a mixture of spins (⟨S²⟩ is 0.41, against 0.00 for a pure singlet), and no energy is corrected for that.", "ωB97M-V": 4.4, "PBE0-D3(BJ)": 4.28, "r²SCAN-D4": 4.42, "B2GP-PLYP-D3(BJ)": 4.43, "CCSD(T)": 4.2}], "agreement": {"margin": 0.05, "all methods": {"on_each_member's_sign": {"agree": 3, "disagree": 0}, "on_each_pair's_order": {"agree": 3, "disagree": 0}}, "PBE0-D3(BJ) against ωB97M-V": {"on_each_member's_sign": {"agree": 3, "disagree": 0}, "on_each_pair's_order": {"agree": 3, "disagree": 0}, "mean_difference": -0.0333, "mean_absolute_difference_as_percent_of_the_mean_size": 1.0, "mean_absolute_difference_in_changes_between_members_as_percent_of_their_mean_size": 17.9}, "r²SCAN-D4 against ωB97M-V": {"on_each_member's_sign": {"agree": 3, "disagree": 0}, "on_each_pair's_order": {"agree": 3, "disagree": 0}, "mean_difference": 0.163, "mean_absolute_difference_as_percent_of_the_mean_size": 3.4, "mean_absolute_difference_in_changes_between_members_as_percent_of_their_mean_size": 33.3}, "B2GP-PLYP-D3(BJ) against ωB97M-V": {"on_each_member's_sign": {"agree": 3, "disagree": 0}, "on_each_pair's_order": {"agree": 3, "disagree": 0}, "mean_difference": 0.0433, "mean_absolute_difference_as_percent_of_the_mean_size": 0.9, "mean_absolute_difference_in_changes_between_members_as_percent_of_their_mean_size": 5.1}, "CCSD(T) against ωB97M-V": {"on_each_member's_sign": {"agree": 3, "disagree": 0}, "on_each_pair's_order": {"agree": 3, "disagree": 0}, "mean_difference": -0.173, "mean_absolute_difference_as_percent_of_the_mean_size": 3.6, "mean_absolute_difference_in_changes_between_members_as_percent_of_their_mean_size": 9.0}}}]}